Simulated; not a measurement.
{"formula": "YMn2O6", "space_group": "P-31m", "property": "magnetic ground state among collinear orders", "method": {"name": "r²SCAN+U (U = 1.7 eV on Mn)", "program": "dft", "known_error": "On oxides and halides with a U in our tests, it told rightly whether a magnet has a net moment or is an antiferromagnet in 158 of 184, missed measured ordered moments by 0.3 μB on average, and gave an order to 10 of 11 that really have none. Its competing phases and elements may have used any of our builds. Put on one zero, their energies agreed within 0.13 meV per atom in nine of ten, but about one magnetic run in fifty ended in another state."}, "notes": ["The moments are spins alone, and a site's is that within a sphere whose radius is about 0.4 of its atom's shortest bond.", "The polarisation is averaged over about 0.1 eV."], "caution": "Some of these results are doubtful; see the notes after them.", "structure": {"cell": {"a": 4.913, "c": 4.858}, "sites": [["Y", "1a", 0, 0, 0], ["Mn", "2d", "1/3", "2/3", 0.5], ["O", "6k", 0.3668, 0, 0.2858]], "relaxed_in": "r²SCAN+U (U = 1.7 eV on Mn)", "starting_structure": "a calculated one from the Alexandria database"}, "values": {"magnetic_order": "ferromagnetic", "kind_of_order_is_decided_in_this_method": true, "net_moment_μB_per_formula_unit": 5.0, "magnetisation_T": 0.57, "site_moments_μB": {"Mn": 2.52, "O": -0.13}, "spin_polarisation_at_fermi_level_percent": 100, "whole_band_gap_of_the_insulating_spin_eV": 3.7, "list_of_orders": [{"order": "parallel spins", "energy_meV_per_magnetic_atom": 0}, {"order": "spins opposed in none of the Mn–Mn pairs at 2.84 Å and half at 4.86 Å", "energy_meV_per_magnetic_atom": 23}, {"order": "spins opposed in none of the Mn–Mn pairs at 2.84 Å and all at 4.86 Å", "energy_meV_per_magnetic_atom": 46}, {"order": "spins opposed in 2/3 of the Mn–Mn pairs at 2.84 Å and all at 4.86 Å", "energy_meV_per_magnetic_atom": 49}, {"order": "spins opposed in all of the Mn–Mn pairs at 2.84 Å and none at 4.86 Å", "energy_meV_per_magnetic_atom": 62}]}, "ground_state": {"method": "r²SCAN+U", "program": "dft", "energy_above_hull_meV_per_atom": 76}, "notes_on_the_results": {"notes": ["By their coarse meshes of k-points, the list's energies can be several meV off.", "This is the lowest state found from 19 collinear starts. The list's distances and energies, per Mn, are from rougher runs with fewer k-points, on the structure relaxed from parallel spins. With the two compared states relaxed and with the full k-points, the best other state of short period (spins opposed in 2/3 of the pairs at 2.84 Å and all at 4.86 Å) lies 31 meV per Mn higher. An order that turns over less often, as with two layers up and two down, or unevenly, as with one spin in four, lies closer to parallel spins, at +23 meV per Mn in the rougher runs, but isn't counted as the best other state. The list leaves out further states, from +50 up.", "The best other state, which lay at +49 meV per Mn in the rougher runs, has relaxed into a structure that differs from the ground state's by a strain of up to 1.6% and shifts of up to 0.04 Å. A start with parallel spins that is relaxed from there reaches no clearly lower form.", "The electrons with a U may settle in several states, and this is the lowest that a search found in this cell.", "It is a half-metal, with its gap in the minority spin.", "The crystal comes out as a metal with its U, which suits insulators: a U favours moments, and an order of charges or orbitals that would open a gap can be missed."]}}